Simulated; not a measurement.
{"formula": "BeSiN2", "space_group": "I-42d", "property": "point defect", "of": {"defect": "Al on Be's site"}, "method": {"name": "HSE06 supercell at one k-point, with the atoms held where r²SCAN left them after a search in PBEsol, and corrected for its size", "program": "VASP 6.6.1, with our DFT code for the band gap and the permittivities, and pydefect 0.10.1 for the correction"}, "notes": ["Charges from +1 to −1 were calculated, in a supercell of 96 atoms whose images lie 9.5 Å apart. There, at one mean-value k-point, away from Γ, VASP relaxed ten defect structures with PBEsol, and then, with r²SCAN, the best at each charge that the defect held. A relaxation stops, often at its first step in the second functional, once it is predicted to gain under 4 meV more in the first or 8 meV in the second, and that gain is counted. One that runs out of steps may have up to 50 meV left. The size correction (after Kumagai and Oba) uses a static permittivity of 8.2 to 8.4 by axis.", "Only the nearest neighbours are listed, so longer bonds may be left out.", "The remaining notes are on the crystal's structure and ground state.", "The gap in r²SCAN is typically 20 to 30% too narrow, by our tests."], "caution": "Some of these results are doubtful; see the notes after them.", "structure": {"cell": {"a": 4.051, "c": 8.116}, "sites": [["Be", "4a", 0, 0, 0], ["Si", "4b", 0, 0, 0.5], ["N", "8d", 0.2558, 0.25, 0.125]], "relaxed_in": "r²SCAN", "starting_structure": "a calculated one from the Alexandria database"}, "values": {"host_band_gap_eV": 4.87, "stable_charges": [1, 0], "transition_levels": [{"charges": "+1/0", "above_valence_band_eV": 4.8, "below_conduction_band_eV": 0.07, "kind": "shallow donor"}]}, "ground_state": {"method": "r²SCAN", "program": "our DFT code", "energy_above_hull_meV_per_atom": 0, "magnetic_order": "none"}, "notes_on_the_results": {"notes": ["VASP then ran HSE06 on two of the defect's structures and on the perfect cell, with the atoms held. Those are the states that were stable in r²SCAN or might become so, and the hybrid hasn't tested any other charge. The valence-band top is the perfect cell's highest level, moved by r²SCAN's step from its k-point to the true top, and the gap of 4.9 eV is HSE06's by our DFT code.", "As the Fermi level rises through the gap, the defect's charge goes from +1 to 0. (+1/0) is shallow: no deeper state of its electron was found, and a hydrogen-like model with a calculated band mass of 0.36 free-electron masses binds it by roughly 0.071 eV. No negative state was found to be stable in the gap.", "Counting from the valence-band top, the study from r²SCAN's energies, in the same gap, has (+1/0) shallow, about 0.071 eV from the conduction-band bottom by a hydrogen-like model.", "At a charge of +1, it has 4 N at 1.84 Å, where Be had 4 N at 1.77 Å.", "In HSE06 some of the charge is in a band at a charge of 0, so that state is left out.", "At a charge of −1 the extra electrons spread widely from each of the search's usual starting structures that settled in PBEsol, whose conduction band lies too low. So three distorted starting structures were relaxed again at a k-point where that band lies 0.58 eV higher. The lowest structure that kept those electrons localised was relaxed in r²SCAN at the usual k-point, and kept them there too.", "These further numbers aren't settled. A state at a charge of 0 isn't counted, since some of the charge is in a band. If it is counted, then by HSE06's own states, at +1 and 0, (+1/0) lies 0.29 eV inside the conduction band. The energy of so spread an electron depends on the cell. At its one k-point, the perfect crystal's lowest empty level lies 0.85 eV above the conduction-band bottom, and the electron gains up to 0.16 eV by exchange with itself.", "A shallow level's depth isn't the hybrid's own, since the model takes its mass and permittivity from the study in r²SCAN. HSE06 often makes so wide a gap too narrow, by a few tenths of an eV or, in the widest, by over 2 eV, so levels may lie further from one edge or both than is given, and one just inside the true gap may be missed.", "Another form of this crystal is 2 meV per atom lower, so this one may be unstable to a distortion that this supercell can't hold."], "on_the_method": {"known_error": "Twenty donors' levels were 0.13 eV from measured ones on average, but the eight deeper than 0.1 eV were 0.3 off and the worst 1.2."}}, "run_times": {"this_property": ["Our DFT code, r²SCAN single point (8 atoms, 128 k-points): 5 s on 4 vCPUs (Intel Xeon).", "Our DFT code, HSE06 single point with band energies (8 atoms, 75 k-points, bands at 1 k-point): 8 s on 16 vCPUs (Intel Xeon).", "Our DFT code, r²SCAN single point with band energies (8 atoms, 245 k-points, bands at 4 k-points): 5 s on 4 vCPUs (Intel Xeon).", "Our DFT code, r²SCAN DFPT Γ-point phonons, permittivity and Born charges with their ground state (8 atoms, 128 k-points, further k-points of its own for the field's response): 17 s on 4 vCPUs (AMD EPYC).", "pydefect, finite-size charge corrections, 11 runs: 2 to 3 s each on 4 vCPUs, summing to 25 s.", "Its runs, timed or not, include those on the perfect crystal, and the semilocal search for the defect's structures."]}}